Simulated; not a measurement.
{"formula": "SrSn(SO4)2", "space_group": "P-3", "property": "band gap", "method": {"name": "HSE06, without phonons or spin–orbit coupling, but for the values that name the coupling", "program": "dft"}, "notes": ["HSE06's band edges were sought on its k-mesh, at points where the ground state's bands lie at or near their edges, and where its own levels pointed to a narrower gap. So a place that symmetry doesn't fix is usually taken from those bands, and is only rough.", "The change that spin–orbit coupling makes to the gap is from HSE06 made self-consistent with it.", "Coordinates of k are in the reciprocal axes of the conventional cell."], "structure": {"cell": {"a": 5.243, "c": 7.817}, "sites": [["Sr", "1a", 0, 0, 0], ["Sn", "1b", 0, 0, 0.5], ["S", "2d", "1/3", "2/3", 0.2033], ["O", "2d", "1/3", "2/3", 0.0151], ["O", "6g", 0.1398, 0.3615, 0.2661]], "relaxed_in": "r²SCAN", "starting_structure": "a calculated one from the Alexandria database"}, "values": {"band_gap_eV": 4.88, "gap_type": "indirect", "valence_top_at": "near k = (0.33, 0.33, 0.49)", "conduction_bottom_at": "M", "least_direct_gap_eV": 4.98, "least_direct_gap_at": "M", "band_gap_with_spin_orbit_eV": 4.84, "least_direct_gap_with_spin_orbit_eV": 4.94}, "ground_state": {"method": "r²SCAN", "program": "dft", "energy_above_hull_meV_per_atom": 105, "band_gap_eV": 3.99, "band_gap_with_spin_orbit_eV": 3.95, "magnetic_order": "none"}, "notes_on_the_results": {"on_the_method": {"known_error": "In our tests on crystals other than halides to which it gave 4 to 6 eV, HSE06 missed 14 measured band gaps by 0.4 eV on average, nearly always too narrow, and 28 edges of absorption by as much, either way."}}, "run_times": {"this_property": ["HSE06 single point with band energies (12 atoms, 24 k-points, bands at 1 k-point): 14 s on 16 vCPUs (AMD EPYC).", "HSE06+SOC single point with band energies (12 atoms, 24 k-points, bands at 1 k-point): 93 s on 16 vCPUs (AMD EPYC).", "Together these used 29 vCPU-minutes."]}}